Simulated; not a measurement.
{"formula": "Ba2CoSi2O7", "space_group": "P-42_1m", "property": "vacancy", "of": {"defect": "O vacancy", "site": ["O", "8f", 0.078, 0.1962, 0.8222], "charge": 0}, "method": {"name": "r²SCAN+U (U = 2.3 eV on Co) supercell, relaxed in a fixed cell", "program": "dft", "known_error": ""}, "notes": ["It is in an antiferromagnetic supercell of 96 atoms that repeats every 11.7 Å.", "With a U, the energy of elemental O has a shift that is fitted to measured formation enthalpies.", "In the compound the chemical potential of O is at most its element's, and wherever it is lower, the vacancy costs less by as much.", "Only the neutral defect was calculated, though in a crystal with a gap a charged one may cost less.", "An element's sites are numbered in the order in which the structure lists them.", "The remaining notes are on the crystal's structure and ground state.", "In our tests on oxides, the gap in r²SCAN with a U missed measured ones by 0.5 eV on average, and was about as often too wide as too narrow.", "r²SCAN+U can choose the wrong magnetic order, or give one to a crystal that really has none."], "caution": "Some of these results are doubtful; see the notes after them.", "values": {"formation_energy_with_its_atom_put_in_its_element_eV": 5.91, "element_as": "O₂'s fitted energy", "change_of_net_moment_muB": 0.0}, "structure": {"cell": {"a": 8.239, "c": 5.415}, "sites": [["Ba", "4e", 0.1653, 0.6653, 0.4907], ["Co", "2a", 0, 0, 0], ["Si", "4e", 0.3636, 0.8636, 0.0419], ["O", "2c", 0, 0.5, 0.8632], ["O", "4e", 0.3602, 0.8602, 0.7459], ["O", "8f", 0.078, 0.1962, 0.8222]], "relaxed_in": "r²SCAN+U (U = 2.3 eV on Co)", "starting_structure": "a measured one from the Crystallography Open Database"}, "ground_state": {"method": "r²SCAN+U", "program": "dft", "energy_above_hull_meV_per_atom": 0, "magnetic_order": "antiferromagnetic"}, "notes_on_the_results": {"notes": ["Of the sites that DFT relaxed, the cheapest is O3.", "Relaxing moves the nearest atom, Si, by 0.17 Å inwards. The only distance that shortens by 0.4 Å or more, to under 3.6 Å, is Co–Si, from 3.21 to 2.70 Å.", "The crystal's gap in r²SCAN+U is 3.85 eV, and the vacancy leaves 1.0 electrons in it, about 0.6 eV above the valence band, and 2.0 empty states in it, about 3.5 eV above the valence band. Further empty levels lie down to about 0.2 eV under the conduction band, and further filled levels lie up to about 0.3 eV above the valence band.", "Taken as a simple anion's, the vacancy frees two electrons. A U can hold them on single atoms, so relaxations were started with them on chosen atoms, and with none chosen. In the lowest, no single atom with a U takes up much of them. Every start ended in that state. Other placements may be lower.", "A learned potential (PET-OMat) gave DFT its first guesses, and found no other low minimum by pushing the atoms around this vacancy. Also relaxed: O2, 0.16 eV higher (its largest move is Si's 0.13 Å and its highest filled level lies about 0.9 eV above the valence band); O1, 0.22 eV higher (its largest move is Si's 0.30 Å and its shortest new contact is Si–Si at 2.59 Å)."]}, "run_times": {"this_property": ["The learned potential PET-OMat, relaxations of a supercell with a vacancy (95 atoms, 3 defect positions): 2.4 min on 16 vCPUs (AMD EPYC).", "r²SCAN+U relaxation in a fixed cell, 8 runs (9 k-points, spin-polarised): from 2.1 min (95 atoms, 5 steps) to 4.0 min (95 atoms, 6 steps) on 16 vCPUs (AMD EPYC), summing to 23 min.", "r²SCAN+U single point (24 atoms, 36 k-points, spin-polarised): 30 s on 4 vCPUs (AMD EPYC).", "r²SCAN+U single point, 2 runs (spin-polarised): 13 s (24 atoms, 64 k-points) and 2.1 min (95 atoms, 16 k-points) on 16 vCPUs (AMD EPYC).", "Together these used 7.5 vCPU-hours.", "Its runs, timed or not, include those on the perfect crystal, but not any shared ones behind its element's energy."]}}